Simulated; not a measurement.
{"formula": "GdAlCl6", "space_group": "C2", "property": "band gap", "method": {"name": "HSE06, without phonons or spin–orbit coupling", "program": "dft", "known_error": "In our tests on ten ionic halides to which it gave 4 to 6 eV, HSE06 was 1.1 to 2.6 eV narrower than the measured band gap."}, "notes": ["The least direct gap is taken within one spin.", "HSE06's band edges were sought on its k-mesh, at points where the ground state's bands lie at or near their edges, and where its own levels pointed to a narrower gap. So a place that symmetry doesn't fix is usually taken from those bands, and is only rough.", "HSE06 with spin–orbit coupling isn't set up here for magnets.", "Coordinates of k are in the reciprocal axes of the conventional cell.", "The remaining notes are on the crystal's structure and ground state.", "r²SCAN+rVV10 can choose the wrong magnetic order, or give one to a crystal that really has none."], "caution": "The crystal's structure or ground state is in some doubt; see the notes after the results.", "values": {"band_gap_eV": 5.58, "gap_type": "indirect", "valence_top_at": "Γ", "conduction_bottom_at": "near k = (0.33, 1, −0.33)", "least_direct_gap_eV": 5.66, "least_direct_gap_at": "Γ", "band_gap_with_spin_orbit_eV": null}, "structure": {"cell": {"a": 6.464, "b": 11.224, "c": 6.179, "beta": 110.53}, "sites": [["Gd", "2a", 0, 0, 0], ["Al", "2a", 0, 0.6686, 0], ["Cl", "4c", 0.2172, 0.6682, 0.7699], ["Cl", "4c", 0.2222, 0.815, 0.242], ["Cl", "4c", 0.2269, 0.522, 0.2389]], "relaxed_in": "r²SCAN+rVV10", "starting_structure": "a calculated one from the Open Quantum Materials Database"}, "ground_state": {"method": "r²SCAN+rVV10", "program": "dft", "energy_above_hull_meV_per_atom": 56, "band_gap_eV": 3.97, "magnetic_order": "ferromagnetic", "kind_of_order_is_decided_in_this_method": false}, "notes_on_the_results": {"notes": ["Both edges belong to the majority spin.", "The remaining notes are on the crystal's structure and ground state.", "The magnetic order is undecided, since the lowest states are too close to rank with confidence."]}, "run_times": {"this_property": ["HSE06 single point with band energies (8 atoms, 3×3×3 k-mesh, bands at 7 k-points, spin-polarised): 16 s on 16 vCPUs (AMD EPYC)."]}}